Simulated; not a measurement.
{"formula": "Ra2CuGe2O7", "space_group": "P-42_1m", "property": "relaxed structure and formation energy", "method": {"name": "r²SCAN+U (U = 3 eV on Cu)", "program": "dft", "known_error": "On oxides, oxysalts and halides of mono- and divalent Cu in our tests, each left out of the fit of its elements' energies, it missed measured formation enthalpies by 0.02 eV per atom on average."}, "notes": ["A learned potential took the relaxation's first steps, and DFT finished it. No distortion of lower symmetry was looked for, except any that an order of spins or orbitals brings, so the crystal may be unstable against one.", "The values with spin–orbit coupling rest on a further run, with no atom moved and the spins started along c. All the others leave it out.", "The hull is built from a list of measured and predicted phases of these elements, in the same method. Most of those were relaxed by a learned potential and then loosely by DFT, which in a few left the potential's cell as it was.", "The energies of the metals with a U, and of O₂, F₂ and Cl₂, each have a shift that is fitted to measured formation enthalpies.", "A label such as O1 counts that element's sites, in the structure's order.", "The formation energy is relative to bcc Ra, Cu's fitted energy, diamond Ge and O₂'s fitted energy.", "Our list of phases has no other structure of this formula, so none was compared.", "Nearly all the compounds of Ra from which the hull is built are copies of like elements' compounds, so a missing competing phase is likelier than usual.", "Radium has no stable isotope, so this crystal is radioactive.", "In our tests on ten oxides and oxychlorides of divalent Cu, the gap in r²SCAN with a U missed measured ones by 0.4 eV on average, and was from 1.0 too narrow to 0.4 too wide.", "r²SCAN+U can choose the wrong magnetic order, or give one to a crystal that really has none."], "caution": "Some of these results are doubtful; see the notes after them.", "structure": {"cell": {"a": 8.598, "c": 5.568}, "sites": [["Ra", "4e", 0.1669, 0.6669, 0.4923], ["Cu", "2a", 0, 0, 0], ["Ge", "4e", 0.3623, 0.8623, 0.0211], ["O", "2c", 0, 0.5, 0.8567], ["O", "4e", 0.3668, 0.8668, 0.7115], ["O", "8f", 0.0801, 0.1875, 0.8425]], "relaxed_in": "r²SCAN+U (U = 3 eV on Cu)", "before_relaxation": {"source": "a guess, made by putting other elements into another crystal's structure, with its cell estimated from like compounds, by learned potentials and a fit to DFT's volumes", "space_group": "P-42_1m", "cell": {"a": 8.619, "c": 5.487}, "sites": [["Ra", "4e", 0.1686, 0.6686, 0.4941], ["Cu", "2a", 0, 0, 0], ["Ge", "4e", 0.3611, 0.8611, 0.0308], ["O", "2c", 0, 0.5, 0.8539], ["O", "4e", 0.366, 0.866, 0.7146], ["O", "8f", 0.0791, 0.1896, 0.824]]}}, "values": {"formation_energy_eV_per_atom": -2.219, "energy_above_hull_meV_per_atom": 21, "band_gap_eV": 2.35, "gap_is_direct": false, "least_direct_gap_eV": 2.37, "density_g_per_cm3": 6.24, "volume_Å3_per_atom": 17.15, "magnetic_order": "antiferromagnetic", "kind_of_order_is_decided_in_this_method": true, "net_moment_μB_per_formula_unit": 0.0, "formation_energy_with_spin_orbit_eV_per_atom": -2.218, "band_gap_with_spin_orbit_eV": 2.35, "dimensions_of_bonding": 3, "is_polar": false, "nearest_neighbours_Å": {"Ge–O": 1.72, "Cu–O": 1.96, "Ra–O": 2.72}, "neighbours": {"Ra": "8 O at 2.72 to 3.14 Å", "Cu": "4 O at 1.96 Å [CuO₄ tetrahedron, angles 102 to 127°]", "Ge": "4 O (1 at 1.72, 2 at 1.76 and 1 at 1.81 Å) [GeO₄ tetrahedron, angles 102 to 116°]", "O1": "2 Ge at 1.81 Å (136° apart) and 2 Ra at 2.87 Å", "O2": "1 Ge at 1.72 Å and 3 Ra (1 at 2.72 and 2 at 2.83 Å)", "O3": "1 Ge at 1.76 Å, 1 Cu at 1.96 Å (Ge–O–Cu 128°) and 2 Ra at 2.87 and 3.14 Å"}, "shortest_distances_of_other_pairs_Å": {"Cu–Ge": 3.33, "Ge–Ge": 3.35, "Ra–Ge": 3.54}, "lowest_mixture_of_other_formulas": [{"formula": "RaGeO3", "space_group": "C2/c", "share_of_atoms": 0.833, "formation_energy_eV_per_atom": -2.526, "structure_is_by_analogy": true}, {"formula": "CuO", "space_group": "C2/c", "share_of_atoms": 0.167, "formation_energy_eV_per_atom": -0.813, "structure_is_from": "the Materials Project"}], "energy_above_that_mixture_meV_per_atom": 21}, "notes_on_the_results": {"notes": ["Through its 8 O, Ra shares a face with 1 Ra, edges with 4 Ra and 3 Ge, and corners with 4 Cu and 3 Ge. Through its 4 O, Cu shares corners with 8 Ra and 4 Ge. Through its 4 O, Ge shares edges with 3 Ra, and corners with 3 Ra, 2 Cu and 1 Ge (Ge–O–Ge 136°).", "The relaxed crystal is itself among the listed phases, one built by analogy with a form of Ba₂CuGe₂O₇.", "Occupations of the d shells' natural orbitals, out of 1 for each spin, with U = 3 eV on Cu: Cu, majority 1.00, 0.99 × 4 and minority 1.00, 0.99 × 3, 0.30.", "The electrons with a U may settle in several states, and this is the lowest that a search found in this cell.", "The band gap is indirect, from X to a point near k = (0, 0, 0.23). The least direct gap lies at R. Here k is in the reciprocal axes of the conventional cell."]}, "run_times": {"relaxation_and_ground_state": ["The learned potential PET-MAD, first guess at the structure, which DFT may not use (24 atoms): 19 s on 4 vCPUs (AMD EPYC).", "r²SCAN+U single point, 10 runs: from 38 s (24 atoms, 16 k-points, light settings) to 3.2 min (48 atoms, 8 k-points, spin-polarised, light settings) on 4 vCPUs (Intel Xeon), summing to 16 min.", "r²SCAN+U single point, 3 runs (spin-polarised): from 80 s (48 atoms, 8 k-points, light settings) to 2.4 min (24 atoms, 90 k-points) on 16 vCPUs (Intel Xeon), summing to 5.2 min.", "r²SCAN+U search for the lowest filling of the orbitals, 2 runs (24 atoms, 8 k-points, spin-polarised, light settings): 39 s to 2.0 min each on 4 vCPUs (Intel Xeon).", "r²SCAN+U relaxation (24 atoms, 24 k-points, spin-polarised, 8 steps): 3.7 min on 16 vCPUs (Intel Xeon).", "r²SCAN+U single point with band energies, 3 runs (24 atoms, spin-polarised): from 46 s (16 k-points, bands at 11 k-points) to 1.8 min (90 k-points, bands at 28 k-points) on 16 vCPUs (Intel Xeon), summing to 4.2 min.", "r²SCAN+U+SOC single point with band energies (24 atoms, 16 k-points, bands at 11 k-points): 4.5 min on 16 vCPUs (Intel Xeon).", "Together these used 5.9 vCPU-hours."]}}